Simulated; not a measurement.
{"formula": "Ho2CuGe4O12", "space_group": "P-1", "property": "phonon spectrum", "method": {"name": "harmonic phonons by finite displacements in r²SCAN", "program": "Our DFT code for the forces and phonopy 4.13 for the interpolation, with our own scripts for the force constants and sums", "known_error": "In our tests of r²SCAN on magnetic insulators, mostly with a U, the highest optical frequency at Γ, without any longitudinal shift, was typically 1% from the measured one and at worst 35% (17 crystals), and the entropy, which lacks the spins' part, up to 22% too low (4)."}, "notes": ["The force constants are from frozen waves at 8 distinct wavevectors, on a superlattice that is at least 9 Å across.", "The LO–TO splitting is from Born charges and ε∞ found by perturbation theory in our DFT code with PBEsol+U, on the crystal as relaxed in PBEsol+U, with a U of 7 eV on Cu, so the longitudinal modes and the highest frequency are less sure than the rest.", "The optical frequencies at Γ are without the shift of the longitudinal modes.", "On a superlattice under 10 Å across the displacements may be off by 5% or more, since it has few of the long waves on which they rest.", "The sums over the modes are given whether or not the crystal survives to each temperature, and leave out anharmonicity, thermal expansion and the spins' part.", "The sums also lack the part of the 4f electrons that are held in the core.", "An instability between the calculated wavevectors could be missed, as could a weak one to a uniform strain.", "The Debye temperature is that of a Debye spectrum with the same mean frequency, and can lie far from the usual one, which rests on the sound waves.", "The dispersion's lines are in the reciprocal axes of the conventional cell, and run from Γ up to the wave that doubles the primitive cell. A point with * is interpolated, which is least sure for the lowest branches, and can make a real mode imaginary. At ζ = 0 the longitudinal modes have their shift for that direction. On a superlattice under 10 Å across, a low mode with * can be off by half or more, as one was in our test of HfVGe.", "Wavevectors q are in the reciprocal axes of the conventional cell.", "Our tests of these vibrations against measurement had no crystal with a partly filled 4f shell in the core.", "The remaining notes are on the crystal's structure and ground state.", "Ho is calculated as trivalent, with its 4f electrons held in the core, so their moment and levels are left out. Its PAW file is pslibrary's, regenerated with an added f projector that was set by agreement with VASP.", "r²SCAN can choose the wrong magnetic order, or give one to a crystal that really has none."], "caution": "The crystal's structure or ground state is in some doubt; see the notes after the results.", "values": {"has_imaginary_modes": false, "highest_frequency_cm-1": 906, "optical_frequencies_at_gamma_cm-1": [77, 88, 107, 114, 125, 129, 130, 138, 149, 151, 167, 184, 196, 198, 214, 220, 227, 230, 237, 247, 260, 266, 272, 274, 285, 300, 309, 314, 329, 360, 392, 399, 407, 419, 432, 452, 489, 491, 544, 545, 562, 562, 736, 746, 760, 772, 776, 794, 805, 832, 849, 858, 881, 888], "highest_longitudinal_frequency_at_gamma_cm-1": 901, "frequencies_at_zone_boundary_cm-1": {"q = (0, 1/2, 0)": [43, 73, 78, 82, 96, 113, 116, 120, 122, 130, 141, 143, 154, 156, 164, 169, 193, 215, 217, 229, 234, 253, 268, 273, 274, 279, 287, 295, 299, 306, 312, 334, 346, 391, 403, 407, 425, 436, 469, 506, 516, 540, 548, 563, 571, 745, 747, 765, 788, 791, 801, 814, 835, 845, 861, 892, 901], "q = (0, 0, 1/2)": [47, 59, 69, 76, 97, 111, 115, 117, 124, 128, 131, 152, 162, 164, 178, 185, 190, 208, 211, 227, 231, 241, 254, 262, 264, 282, 283, 285, 291, 291, 326, 344, 359, 397, 397, 412, 417, 424, 483, 501, 534, 544, 548, 551, 566, 735, 752, 759, 780, 796, 801, 828, 828, 843, 880, 886, 897], "q = (0, 1/2, 1/2)": [54, 72, 78, 82, 97, 99, 113, 115, 118, 131, 133, 142, 147, 148, 179, 188, 200, 201, 216, 229, 241, 252, 258, 269, 280, 282, 287, 296, 305, 310, 315, 324, 346, 398, 403, 410, 423, 444, 480, 490, 502, 540, 551, 553, 578, 744, 748, 757, 788, 800, 804, 820, 837, 837, 861, 889, 906], "q = (1/2, 1/2, 1/2)": [55, 70, 84, 92, 101, 103, 121, 123, 127, 128, 133, 136, 147, 156, 180, 186, 190, 192, 202, 226, 232, 233, 242, 261, 278, 283, 291, 298, 306, 315, 326, 341, 343, 398, 401, 419, 434, 444, 458, 490, 502, 519, 526, 565, 568, 739, 744, 760, 769, 784, 794, 820, 849, 855, 860, 889, 890], "q = (1/2, 0, 1/2)": [66, 75, 81, 91, 96, 97, 115, 127, 133, 136, 139, 144, 151, 166, 182, 183, 192, 195, 210, 216, 222, 238, 239, 251, 253, 272, 284, 299, 308, 316, 321, 334, 355, 395, 409, 419, 420, 452, 477, 479, 500, 510, 537, 556, 574, 741, 756, 762, 769, 779, 797, 830, 845, 857, 857, 886, 886], "q = (1/2, 1/2, 0)": [70, 81, 89, 97, 98, 104, 108, 114, 119, 126, 138, 142, 150, 169, 177, 189, 192, 195, 207, 216, 218, 238, 244, 264, 272, 275, 295, 299, 312, 317, 323, 334, 348, 391, 410, 418, 432, 448, 469, 477, 497, 510, 542, 566, 568, 738, 743, 759, 763, 799, 803, 829, 830, 856, 856, 886, 895], "q = (1/2, 0, 0)": [81, 82, 91, 92, 95, 99, 111, 131, 132, 135, 141, 143, 147, 154, 158, 182, 183, 200, 213, 228, 229, 232, 253, 255, 266, 275, 277, 298, 301, 316, 319, 326, 365, 386, 414, 415, 423, 433, 474, 497, 507, 508, 531, 560, 574, 744, 753, 757, 780, 796, 800, 808, 824, 850, 882, 884, 891]}, "dispersion_cm-1": {"(ζ, 0, 0)": {"ζ = 0": [0, 0, 0, 77, 89, 107, 114, 125, 130, 130, 138, 151, 153, 167, 192, 196, 199, 214, 220, 229, 237, 246, 257, 262, 266, 272, 276, 287, 300, 309, 315, 334, 360, 396, 399, 407, 419, 432, 454, 489, 491, 545, 560, 562, 562, 745, 746, 764, 776, 794, 805, 832, 849, 849, 863, 882, 888], "ζ = 1/4*": [44, 51, 79, 82, 97, 108, 115, 122, 127, 132, 138, 143, 147, 161, 182, 190, 197, 209, 212, 220, 234, 237, 252, 254, 272, 273, 284, 295, 301, 312, 321, 326, 361, 390, 405, 415, 420, 432, 462, 492, 496, 530, 548, 559, 571, 745, 750, 757, 781, 793, 806, 816, 832, 853, 875, 884, 890], "ζ = 1/2": [81, 82, 91, 92, 95, 99, 111, 131, 132, 135, 141, 143, 147, 154, 158, 182, 183, 200, 213, 228, 229, 232, 253, 255, 266, 275, 277, 298, 301, 316, 319, 326, 365, 386, 414, 415, 423, 433, 474, 497, 507, 508, 531, 560, 574, 744, 753, 757, 780, 796, 800, 808, 824, 850, 882, 884, 891]}, "(0, ζ, 0)": {"ζ = 0": [0, 0, 0, 77, 89, 107, 114, 125, 130, 130, 138, 149, 151, 167, 185, 196, 200, 214, 220, 228, 237, 237, 249, 264, 266, 272, 276, 293, 300, 309, 321, 329, 360, 392, 399, 407, 432, 436, 482, 489, 522, 545, 548, 562, 571, 743, 746, 764, 776, 794, 805, 812, 832, 849, 864, 888, 901], "ζ = 1/4*": [29, 43, 74, 79, 91, 105, 116, 116, 126, 131, 135, 141, 154, 167, 171, 191, 200, 210, 220, 224, 237, 252, 255, 265, 269, 275, 282, 295, 301, 306, 320, 327, 357, 391, 400, 408, 431, 434, 474, 499, 520, 542, 548, 562, 572, 744, 747, 764, 782, 792, 804, 813, 834, 847, 863, 890, 901], "ζ = 1/2": [43, 73, 78, 82, 96, 113, 116, 120, 122, 130, 141, 143, 154, 156, 164, 169, 193, 215, 217, 229, 234, 253, 268, 273, 274, 279, 287, 295, 299, 306, 312, 334, 346, 391, 403, 407, 425, 436, 469, 506, 516, 540, 548, 563, 571, 745, 747, 765, 788, 791, 801, 814, 835, 845, 861, 892, 901]}, "(0, 0, ζ)": {"ζ = 0": [0, 0, 0, 77, 89, 107, 114, 125, 129, 130, 140, 149, 151, 167, 186, 196, 200, 216, 220, 227, 230, 237, 252, 266, 268, 272, 274, 285, 300, 309, 317, 329, 360, 396, 399, 407, 419, 432, 483, 489, 531, 545, 547, 562, 562, 738, 746, 766, 776, 794, 803, 814, 832, 849, 881, 888, 890], "ζ = 1/4*": [26, 37, 64, 78, 85, 108, 115, 120, 124, 132, 138, 143, 154, 171, 179, 190, 198, 211, 219, 228, 230, 236, 254, 259, 268, 274, 281, 286, 293, 300, 325, 336, 360, 395, 400, 409, 419, 427, 482, 496, 533, 545, 547, 556, 565, 736, 748, 763, 778, 795, 802, 818, 834, 846, 880, 886, 894], "ζ = 1/2": [47, 59, 69, 76, 97, 111, 115, 117, 124, 128, 131, 152, 162, 164, 178, 185, 190, 208, 211, 227, 231, 241, 254, 262, 264, 282, 283, 285, 291, 291, 326, 344, 359, 397, 397, 412, 417, 424, 483, 501, 534, 544, 548, 551, 566, 735, 752, 759, 780, 796, 801, 828, 828, 843, 880, 886, 897]}}, "density_of_states": {"bin_width_cm-1": 50, "percent_of_modes": [1, 8, 13, 8, 9, 10, 7, 3, 7, 4, 5, 4, 0, 0, 2, 7, 5, 6, 0]}, "mean_frequency_cm-1": 386, "mean_frequency_by_element_cm-1": {"Ho": 140, "Cu": 204, "Ge": 301, "O": 471}, "debye_temperature_of_the_mean_frequency_K": 741, "widest_gap_cm-1": 156, "branch_groups": [{"branches": 33, "range_cm-1": [0, 365], "kinetic_energy_percent": {"O": 46, "Ge": 28, "Ho": 18}}, {"branches": 12, "range_cm-1": [386, 578], "kinetic_energy_percent": {"O": 85, "Ge": 12}}, {"branches": 12, "range_cm-1": [734, 906], "kinetic_energy_percent": {"O": 89, "Ge": 11}}], "zero_point_energy_meV_per_atom": 71.8, "vibrational_free_energy_meV_per_atom": {"50 K": 72, "100 K": 70, "200 K": 60, "298 K": 43, "600 K": -44, "1000 K": -214}, "vibrational_entropy_J_per_K_mol_atoms": {"50 K": 1.5, "100 K": 5.4, "200 K": 13.3, "298 K": 19.9, "600 K": 34.5, "1000 K": 46.5}, "isochoric_heat_capacity_J_per_K_mol_atoms": {"50 K": 3.3, "100 K": 8.3, "200 K": 14.7, "298 K": 18.3, "600 K": 22.7, "1000 K": 24.1}, "isochoric_specific_heat_at_298_K_J_per_g_K": 0.398, "mean_on_site_force_constant_N_per_m": {"Ho": 251, "Cu": 207, "Ge": 582, "O": 271}, "rms_displacement_along_one_axis_at_298_K_Å": {"Ho": 0.074, "Cu": 0.088, "Ge": 0.075, "O": 0.1}, "rms_displacement_along_one_axis_at_0_K_Å": {"Ho": 0.031, "Cu": 0.042, "Ge": 0.036, "O": 0.059}, "rms_displacement_by_axis_at_298_K_Å": {"Ho": {"a": 0.081, "b": 0.067, "c": 0.074}, "Cu": {"a": 0.09, "b": 0.107, "c": 0.083}, "Ge": {"a": 0.076, "b": 0.076, "c": 0.077}, "O": {"a": 0.104, "b": 0.105, "c": 0.099}}}, "structure": {"cell": {"a": 4.922, "b": 7.168, "c": 7.874, "alpha": 66.52, "beta": 87.27, "gamma": 77.44}, "sites": [["Ho", "2i", 0.0471, 0.7687, 0.453], ["Cu", "1a", 0, 0, 0], ["Ge", "2i", 0.42, 0.3823, 0.7941], ["Ge", "2i", 0.4611, 0.1654, 0.2238], ["O", "2i", 0.2174, 0.4229, 0.6042], ["O", "2i", 0.2268, 0.065, 0.3895], ["O", "2i", 0.2479, 0.0093, 0.7969], ["O", "2i", 0.2525, 0.7735, 0.1931], ["O", "2i", 0.2669, 0.3038, 0.0103], ["O", "2i", 0.4111, 0.6565, 0.7129]], "relaxed_in": "r²SCAN", "starting_structure": "a measured one from the Crystallography Open Database"}, "ground_state": {"method": "r²SCAN", "program": "our DFT code", "energy_above_hull_meV_per_atom": 27, "magnetic_order_without_4f_moments": "ferromagnetic", "kind_of_order_is_decided_in_this_method": false}, "notes_on_the_results": {"notes": ["The zone's boundary is listed only where a wave doubles the cell. The softest mode there has 41% of its kinetic energy on Ho, 28% on Ge, 21% on O and 10% on Cu.", "The forces are those of its calculated ferromagnetic order at 0 K.", "The remaining notes are on the crystal's structure and ground state.", "The magnetic order is undecided, since the lowest states are too close to rank with confidence.", "The gap depends on the order: in r²SCAN and on the same k-points, another state, with opposed spins and no net moment, has a gap that is 0.08 eV wider.", "Without a U, the gap in r²SCAN of a compound with moments on an open d shell can be several times too narrow."]}, "run_times": {"this_property": ["Our DFT code, r²SCAN single point, 279 runs (spin-polarised): from 22 s (19 atoms, 96 k-points) to 1.9 min (38 atoms, 48 k-points) on 16 vCPUs, summing to 4.4 h.", "Our DFT code, PBEsol+U single point, 4 runs (19 atoms, spin-polarised): from 15 s (24 k-points, light settings) to 34 s (45 k-points) on 4 vCPUs (AMD EPYC), summing to 94 s.", "Our DFT code, PBEsol+U single point (19 atoms, 160 k-points, spin-polarised): 38 s on 16 vCPUs (AMD EPYC).", "Our DFT code, PBEsol+U search for the lowest filling of the orbitals, 2 runs (19 atoms, 12 k-points, spin-polarised, light settings): 12 s each on 4 vCPUs (AMD EPYC).", "Our DFT code, PBEsol+U relaxation (19 atoms, 45 k-points, spin-polarised, 9 steps): 1.7 min on 16 vCPUs (AMD EPYC).", "Our DFT code, PBEsol+U single point with band energies, 3 runs (19 atoms, 160 k-points, spin-polarised): from 43 s (bands at 15 k-points) to 53 s (bands at 66 k-points) on 16 vCPUs (AMD EPYC), summing to 2.5 min.", "Our DFT code, PBEsol+U DFPT permittivity and Born charges with their ground state (19 atoms, 72 k-points, 288-point k-mesh for the field's response in a reduced basis, spin-polarised): 4.5 min on 32 vCPUs (AMD EPYC).", "phonopy, phonon spectrum and thermal properties from given force constants (19 atoms): 9 s on 4 vCPUs (AMD EPYC).", "phonopy, phonon density of states from given force constants (19 atoms): 4 s on 4 vCPUs (AMD EPYC).", "phonopy, phonon dispersion from given force constants (19 atoms): 1 s on 4 vCPUs (AMD EPYC).", "Together these used 74 vCPU-hours."]}}